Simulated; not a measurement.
{"formula": "C16H20F12O4", "space_group": "P-1", "property": "Bader charges", "method": {"name": "r²SCAN+rVV10, with Bader's analysis of the density", "program": "our DFT code", "known_error": "In our tests on over 100 crystals, our DFT code's and VASP's mean charges of an element differed by 0.01 e in the median, and by about 0.3 e at most, in perchlorates, where our DFT code's match a calculation with all the electrons."}, "notes": ["Sites are numbered by element in the order of the structure's list, and are given only where an element's atoms differ by 0.05 e or more.", "A Bader charge is not an oxidation state: in a salt it's usually smaller, and in an alloy it also counts how the atoms share the space.", "Our own script averages the atoms' charges, and gives any maximum of the density on a bond between two like atoms of a non-metal or metalloid to those atoms.", "The remaining notes are on the crystal's structure and ground state.", "In a crystal of molecules, the gap in r²SCAN+rVV10 was typically 35 to 45% narrower than by G₀W₀ in our tests."], "structure": {"cell": {"a": 5.399, "b": 9.457, "c": 9.636, "alpha": 99.64, "beta": 104.06, "gamma": 93.23}, "sites": [["C", "2i", 0.0462, 0.4346, 0.3046], ["C", "2i", 0.0624, 0.3736, 0.1476], ["C", "2i", 0.128, 0.215, 0.1373], ["C", "2i", 0.2313, 0.6156, 0.0906], ["C", "2i", 0.2753, 0.4602, 0.1088], ["C", "2i", 0.3118, 0.142, 0.5474], ["C", "2i", 0.3204, 0.0844, 0.6867], ["C", "2i", 0.4452, 0.8513, 0.1927], ["H", "2i", 0.0694, 0.6557, 0.129], ["H", "2i", 0.1535, 0.0863, 0.4579], ["H", "2i", 0.1487, 0.1075, 0.7243], ["H", "2i", 0.2695, 0.8736, 0.227], ["H", "2i", 0.2877, 0.2566, 0.563], ["H", "2i", 0.3127, 0.4024, 0.0094], ["H", "2i", 0.322, 0.9673, 0.6684], ["H", "2i", 0.438, 0.8934, 0.0927], ["H", "2i", 0.4505, 0.4641, 0.1947], ["H", "2i", 0.4899, 0.1282, 0.5142], ["O", "2i", 0.1888, 0.627, 0.9381], ["O", "2i", 0.4573, 0.6982, 0.1654], ["F", "2i", 0.0241, 0.4308, 0.6866], ["F", "2i", 0.0481, 0.87, 0.8307], ["F", "2i", 0.1272, 0.6438, 0.6538], ["F", "2i", 0.1357, 0.161, -0.0001], ["F", "2i", 0.2729, 0.4405, 0.4011], ["F", "2i", 0.3571, 0.203, 0.2248]], "relaxed_in": "r²SCAN+rVV10", "starting_structure": "a measured one from the Crystallography Open Database"}, "values": {"mean_charges_e": {"C": 0.74, "H": 0.04, "O": -1.12, "F": -0.67}, "charges_of_unlike_sites_e": {"C1": 1.9, "C2": 0.61, "C3": 1.88, "C4": 1.03, "C5": -0.03, "C6": -0.01, "C7": 0.05, "C8": 0.47, "H1": 0.07, "H2": 0.01, "H3": 0.0, "H4": 0.02, "H5": 0.04, "H6": 0.09, "H7": 0.02, "H8": 0.03, "H9": 0.1, "H10": 0.0}, "mean_basin_volumes_Å3": {"C": 6.2, "H": 6.4, "O": 12.7, "F": 14.6}}, "ground_state": {"method": "r²SCAN+rVV10", "program": "our DFT code", "energy_above_hull_meV_per_atom": 273, "magnetic_order": "none"}, "notes_on_the_results": {"notes": ["The basins leave out 3% of the cell, where the density is under 0.001 electrons per bohr³.", "The remaining notes are on the crystal's structure and ground state.", "Its volume ends 7% smaller than in the measured structure from which it began. The calculation leaves out thermal and zero-point expansion."]}, "run_times": {"this_property": ["Our DFT code, r²SCAN+rVV10 single point with Bader charges (52 atoms, 84 k-points): 46 s on 16 vCPUs (Intel Xeon)."]}}